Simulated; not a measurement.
{"formula": "NbB", "space_group": "Cmcm", "property": "the elastic constants, and the bulk, shear and Young's moduli, in HSE06", "method": {"name": "small strains in HSE06, starting from the crystal as relaxed in HSE06", "program": "dft", "run_in": "HSE06", "as_run": ["The DFT code strained the relaxed crystal in HSE06. Its stresses are corrected for a coarse k-mesh by runs of r²SCAN. r²SCAN has next to no gap there, so that correction is rough."], "in_general": "The crystal is relaxed in HSE06, with D3 dispersion if its ground state is in HSE06+D3 or has layers, chains or molecules, and strained slightly along each independent direction, in its magnetic order. Each cell's atoms are relaxed on a coarse k-mesh, and r²SCAN's change of stress on a fine one corrects for that, except in magnetic, correlated or nearly gapless insulators. The moduli are Hill's means at 0 K. The DFT code relaxes the crystal and each strained cell's atoms, and gives the stresses. Our own scripts combine them and fit the constants."}, "caution": "Some of these results are doubtful; see the notes after them.", "values": {"bulk_modulus_in_HSE06_in_GPa": 286, "shear_modulus_in_HSE06_in_GPa": 223, "Young's_modulus_in_HSE06_in_GPa": 531}, "structure": {"cell": {"a": 3.279, "b": 8.701, "c": 3.158}, "sites": [["Nb", "4c", 0, 0.1453, 0.25], ["B", "4c", 0, 0.441, 0.25]], "relaxed_in": "HSE06", "starting_structure": "a measured one from the Crystallography Open Database"}, "notes_on_the_results": {"notes": ["The DFT code strained the relaxed crystal in HSE06. Its stresses are corrected for a coarse k-mesh by runs of r²SCAN. r²SCAN has next to no gap there, so that correction is rough.", "Elastic constants in GPa (atoms relaxed under strains of about 2%, x along a and y in the plane of a and b): C₁₁ = 529, C₁₂ = 146, C₁₃ = 174, C₂₂ = 574, C₂₃ = 127, C₃₃ = 579, C₄₄ = 211, C₅₅ = 269, C₆₆ = 231.", "A polycrystal, by Hill's mean: bulk modulus 286 GPa, shear modulus 223 GPa, Young's modulus 531 GPa, Poisson's ratio 0.19.", "With 768 k-points on the coarse mesh in place of 600, the bulk and shear moduli are 286 and 223 GPa, and single strains' stiffnesses move by up to 1%.", "Held at the hybrid's lattice and not its own, and with its atoms relaxed, r²SCAN gives a bulk modulus of 289 GPa and a shear modulus of 218 GPa."], "on_the_method": {"caveats": ["With 768 k-points on the coarse mesh in place of 600, the bulk and shear moduli are 286 and 223 GPa, and single strains' stiffnesses move by up to 1%."]}}, "run_times": {"this_calculation": ["r²SCAN relaxation in a fixed cell for the elastic constants, 7 runs (4 atoms, 11,132 k-points): from 21 s (4 steps) to 54 s (5 steps) on 16 vCPUs (AMD EPYC), summing to 4.7 min.", "HSE06 relaxation in a fixed cell for the elastic constants, 6 runs (4 atoms, 600 k-points): from 1.7 min (4 steps) to 2.7 min (5 steps) on 16 vCPUs, summing to 13 min.", "r²SCAN single point for the elastic constants, 12 runs (4 atoms): from 3 s (600 k-points) to 12 s (768 k-points) on 4 vCPUs, summing to 54 s.", "r²SCAN single point for the elastic constants, 6 runs (4 atoms, 11,132 k-points): 10 to 17 s each on 16 vCPUs, summing to 71 s.", "HSE06 single point for the elastic constants, 6 runs (4 atoms, 768 k-points): 38 to 93 s each on 16 vCPUs, summing to 6.7 min.", "Together these used 6.9 vCPU-hours."]}}